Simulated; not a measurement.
{"formula": "Hf3Si2", "space_group": "P4/mbm", "property": "relaxed structure and ground state", "method": {"name": "r²SCAN0", "program": "dft", "in_general": "The crystal is relaxed with density functional theory in a plane-wave PAW code, using r²SCAN0, a hybrid of r²SCAN with a quarter of exact exchange, with spin. DFT starts from a learned potential's guess (PET-MAD or PET-OMat) where that lies near the starting structure, and from the starting structure too where the guess goes far. A few collinear magnetic orders are tried wherever a moment survives, and the relaxation keeps the starting symmetry unless such an order lowers it. All this is at 0 K, for perfectly ordered crystals, without zero-point energy, spin–orbit coupling, a Hubbard U or long-range dispersion forces. Here r²SCAN relaxes each crystal first and searches its magnetic orders. r²SCAN0 then relaxes it again on a coarser k-mesh, and its energy is corrected to the usual mesh by the change that r²SCAN shows between the two. In HSE06, where we tested it, that leaves an error of about 2 meV per atom in an insulator, and up to 20 in a metal. Where both functionals give a crystal no moments and a gap of over 0.15 eV, and r²SCAN shows that the coarser mesh displaces its structure, that is corrected in the same way."}, "notes": ["r²SCAN0 began from r²SCAN's result, and ran on a coarser k-mesh. Its energy is corrected to the usual mesh by the change that r²SCAN shows between the two, which in a metal leaves it uncertain by 5 to 20 meV per atom."], "values": {"volume_Å3_per_atom": 17.94, "density_g_per_cm3": 10.95, "formation_energy_eV_per_atom": -0.895, "band_gap_eV": 0.0, "magnetic_order": "none"}, "structure": {"cell": {"a": 6.992, "c": 3.669}, "sites": [["Hf", "2a", 0, 0, 0], ["Hf", "4h", 0.1725, 0.6725, 0.5], ["Si", "4g", 0.3759, 0.8759, 0]], "relaxed_in": "r²SCAN0", "starting_structure": "a calculated one from the Materials Project", "before_relaxation": {"space_group": "P4/mbm", "cell": {"a": 6.99, "c": 3.663}, "sites": [["Hf", "2a", 0, 0, 0], ["Hf", "4h", 0.1732, 0.6732, 0.5], ["Si", "4g", 0.3764, 0.8764, 0]]}}, "notes_on_the_results": {"notes": ["Relaxed Hf₃Si₂: space group P4/mbm, 10 atoms in the primitive cell, 17.94 Å³ per atom, 10.95 g/cm³", "Neighbours: Hf1 has 4 Si at 2.77 Å and 10 Hf (8 at 3.17 and 2 at 3.67 Å). Hf2 has 6 Si (2 at 2.72 and 4 at 2.79 Å) and 11 Hf at 3.17 to 3.67 Å. Si has 1 Si at 2.45 Å and 8 Hf (2 at 2.72, 2 at 2.77 and 4 at 2.79 Å).", "Formation energy: −0.895 eV per atom, from hcp Hf (space group P6_3/mmc) and Si (space group Fd-3m).", "Magnetism: no moments. No lower state with moments came from a search in r²SCAN.", "r²SCAN had relaxed the crystal to 17.93 Å³ per atom.", "Band gap (r²SCAN0): none, so it is a metal."]}, "run_times": {"this_calculation": ["r²SCAN single point, 10 runs: from 5 s (10 atoms, 64 k-points) to 39 s (20 atoms, 96 k-points, spin-polarised, light settings) on 4 vCPUs, summing to 2.6 min.", "r²SCAN single point, 3 runs (10 atoms, 180 k-points, spin-polarised, light settings): 8 to 14 s each on 16 vCPUs, summing to 31 s.", "r²SCAN single point, 2 runs: 3 s (10 atoms, 450 k-points) and 3 s (20 atoms, 96 k-points, spin-polarised, light settings) on one H100 GPU.", "r²SCAN relaxation, 2 runs (10 atoms, 216 k-points, spin-polarised, 6 steps): 41 to 88 s each on 4 vCPUs.", "r²SCAN0 relaxation (10 atoms, 64 k-points, 5 steps): 4.3 min on 16 vCPUs (AMD EPYC).", "Together these used 97 vCPU-minutes and 6 s of an H100."]}}